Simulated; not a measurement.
{"reaction": "TaHF4 → TaF3 + HF", "what": "Reductive elimination of H–F from tetrafluorohydridotantalum, in the gas", "about": "Each species is calculated as one uncharged molecule in vacuum, in its lowest form found, whatever its form in a real solid, liquid or vapour. Molecules are chosen to fill series, and some have never been made.", "series": ["Reductive elimination of H–F from MHF4, in the gas", "Reductive elimination of H–X from TaHX4, in the gas"], "method": {"program": "The DFT code, in Gaussian basis sets, with all electrons and scalar relativity (X2C).", "structures": "Shapes, conformers and spins were searched with the learned potential OrbMol-v2. The lowest few of each spin were then relaxed in PBE0-D3(BJ), which also gave the harmonic vibrations. That used x2c-TZVPPall on C and H, and the energies' basis on other atoms.", "energies": "Single points on those structures, each with a search for lower electronic states, in x2c-TZVPPall (quadruple zeta from K on) with added diffuse functions, and with no counterpoise correction. Open shells are unrestricted, and so is a singlet where that lowers it. Each species has the spin that is lowest in ωB97M-V, which is the main method. ωB97M(2) is a double hybrid. Its second-order term can fail badly for a partly filled d shell, above all in the first row.", "CCSD(T)": "On restricted Hartree–Fock orbitals, in x2c-TZVPPall, plus MP2's change on going to x2c-QZVPPall with added diffuse functions. Hf to Hg instead have cc-pwCVTZ-PP and cc-pwCVQZ-PP, with core potentials. The valence is correlated, with any shells just under it, and the rest is frozen. It isn't extrapolated to a complete basis.", "thermal_terms": "An ideal gas at 1 bar, of rigid rotors with PBE0-D3(BJ)'s unscaled harmonic vibrations. The entropy of modes under about 100 cm⁻¹ is damped by Grimme's formula. Only one conformer counts, so entropies and free energies of floppy molecules are rough. All the methods share these terms, and the spin–orbit shift.", "charges_and_bond_orders": "Intrinsic charges and spin populations come from the DFT code's own form of intrinsic atomic orbitals, and bond orders are Wiberg–Mayer indices in similar orbitals.", "spin_orbit_coupling": "Its shift is that of self-consistent two-component PBE0, in a triple-zeta basis with spin–orbit core potentials on heavy atoms. A light degenerate radical has its first-order lowering instead, and a free F, Cl or Br atom has its hydride's shift plus that lowering (an atom's from the DFT code's built-in PBE atom)."}, "check_against_measurements": "This reaction counts as unchecked, as the check had too few cases like it. On 16 measured enthalpies of reductive elimination (of H2, CH4, SiH4 or a halogen, mostly from groups 13 and 14), ωB97M-V is off by a mean of 11 kJ/mol (3.7%), and passes the marks that were set beforehand.", "check_of_the_search": "Of 139 random reactions that were searched again, with 2.5 times the effort and other random starts, 0 of 263 species and 2 of 32 saddles came out over 4 kJ/mol lower. The largest fall in a barrier was 41 kJ/mol (13%). The reaction enthalpies moved by a mean of 0.1 kJ/mol (0.04%). That leaves out 1 whose repeat hadn't ended.", "products_less_reactants": {"enthalpy_at_298_K_kJ_per_mol": {"ωB97M-V": 274.1, "PBE0-D3(BJ)": 285.0, "r²SCAN-D4": 311.8, "ωB97M(2)": 277.2, "CCSD(T)": 274.2}, "agreement": "The 5 values agree on its sign. They span 38 kJ/mol, or 14% of ωB97M-V's.", "its_parts_kJ_per_mol": {"ωB97M-V electronic energy": 275.2, "spin–orbit shift": -3.8, "PBE0-D3(BJ) zero-point energy": -2.4, "heating to 298 K": 5.0}, "PBE0-D3(BJ)_entropy_at_298_K_J_per_mol_K": 139, "ωB97M-V_Gibbs_energy_at_1_bar_kJ_per_mol": {"298 K": 233, "500 K": 204, "700 K": 177}, "D3(BJ)_dispersion's_part_of_PBE0's_value_kJ_per_mol": 3.3}, "barrier": {"path": "One step, in the reactant's spin, in which a hydrogen moves from the centre to the ligand, which leaves. No other mechanism was searched, and one may be faster.", "search": "It's the lowest found in 16 tries with the learned potential OrbMol-v2, refined in PBE0-D3(BJ). It was followed downhill to both sides in PBE0-D3(BJ) too.", "check_against_measurements": "This reaction counts as unchecked, as the check had too few cases like it. A check on 9 measured activation energies (of β-hydride elimination from alkyls of B, Al and Ga, and of the decay of SiH4, Si2H6 and GeH4) missed its marks, as only 5 gave a saddle in PBE0. With ωB97M-V added for such saddles, 9 of the same cases give one, and ωB97M-V is off by a mean of 10 kJ/mol (6.3%), and most on Si2H6, whose saddle lies under its products. Its changes between like molecules are 83% off, and too few are clear for a verdict.", "notes": ["In enthalpy the saddle lies below the separate products, so parting those takes more than this barrier."], "from_the_separate_reactants_to_the_saddle_without_tunnelling": {"enthalpy_at_298_K_kJ_per_mol": {"ωB97M-V": 265.1, "PBE0-D3(BJ)": 267.0, "r²SCAN-D4": 275.2, "ωB97M(2)": 268.1, "CCSD(T)": 268.6}, "agreement": "The 5 values agree on its sign. They span 10 kJ/mol, or 4% of ωB97M-V's.", "its_parts_kJ_per_mol": {"ωB97M-V electronic energy": 271.3, "spin–orbit shift": -1.6, "PBE0-D3(BJ) zero-point energy": -4.7, "heating to 298 K": 0.1}, "PBE0-D3(BJ)_entropy_at_298_K_J_per_mol_K": 8, "ωB97M-V_Gibbs_energy_at_1_bar_kJ_per_mol": {"298 K": 263, "500 K": 261, "700 K": 260}, "D3(BJ)_dispersion's_part_of_PBE0's_value_kJ_per_mol": 0.2}, "saddle_in_PBE0-D3(BJ)": {"imaginary_wavenumber_cm⁻¹": 402, "breaking": [{"bond": "Ta–H", "length_Å": 2.024, "order": 0.4}, {"bond": "Ta–F", "length_Å": 2.193, "order": 0.4}], "forming": [{"bond": "F–H", "length_Å": 1.047, "order": 0.45}], "moving_hydrogen's_intrinsic_charge_e": 0.34, "centre's_intrinsic_charge_e": 1.45, "atoms_Å": "Ta 0.000 0.000 0.000; H -0.570 1.833 -0.641; F -0.386 2.131 0.346; F -1.540 -0.156 1.004; F 1.745 0.574 0.173; F 0.060 -1.486 -1.065"}}, "rates": {"method": "Transition-state theory for this one path, with no tunnelling or recrossing. It's capped where the step or its reverse would outrun the collisions of hard spheres 5 Å across. It's the forward rate alone, in the high-pressure limit, so a small molecule at a reactor's pressure can be far slower, and a surface far faster. The rates aren't checked against measurements, and an error of 10 kJ/mol changes one 8-fold at 300 °C. The methods share their entropies, whose error can be tenfold too, and isn't in the spread.", "200 °C": {"log10_of_the_rate_per_s": {"ωB97M-V": -15.9, "PBE0-D3(BJ)": -16.1, "r²SCAN-D4": -17.2, "ωB97M(2)": -16.2, "CCSD(T)": -16.3}, "spread_across_methods_in_powers_of_ten": 1.3, "in_ωB97M-V": {"set_by": "the saddle", "ΔH_kJ_per_mol": 265, "log10_of_the_prefactor_of_exp(−ΔH/RT)_per_s": 13.3}}, "300 °C": {"log10_of_the_rate_per_s": {"ωB97M-V": -10.7, "PBE0-D3(BJ)": -10.9, "r²SCAN-D4": -11.6, "ωB97M(2)": -11.0, "CCSD(T)": -11.0}, "spread_across_methods_in_powers_of_ten": 0.9, "in_ωB97M-V": {"set_by": "the saddle", "ΔH_kJ_per_mol": 264, "log10_of_the_prefactor_of_exp(−ΔH/RT)_per_s": 13.4}}, "400 °C": {"log10_of_the_rate_per_s": {"ωB97M-V": -7.1, "PBE0-D3(BJ)": -7.2, "r²SCAN-D4": -7.8, "ωB97M(2)": -7.3, "CCSD(T)": -7.3}, "spread_across_methods_in_powers_of_ten": 0.8, "in_ωB97M-V": {"set_by": "the saddle", "ΔH_kJ_per_mol": 264, "log10_of_the_prefactor_of_exp(−ΔH/RT)_per_s": 13.4}}}, "species": [{"species": "TaHF4", "name": "tetrafluorohydridotantalum", "formula": "HF4Ta", "spin": "singlet", "starts_relaxed": {"by the learned potential": 16, "by DFT, until clearly higher": 3}, "in_PBE0-D3(BJ)": {"bonds_to_the_centre": [{"ligand": "H", "count": 1, "distances_Å": {"Ta–H": 1.739}, "bond_order": 0.87, "relaxed_force_constant_N_per_m": 226, "ligand's_intrinsic_charge_e": -0.2}, {"ligand": "F", "count": 2, "distances_Å": {"Ta–F": 1.866}, "bond_order": 0.83, "relaxed_force_constant_N_per_m": 464, "ligand's_intrinsic_charge_e": -0.46}, {"ligand": "F", "count": 2, "distances_Å": {"Ta–F": 1.841}, "bond_order": 0.87, "relaxed_force_constant_N_per_m": 496, "ligand's_intrinsic_charge_e": -0.44}], "angles_degrees": {"F–Ta–F": [93, 126, 166], "F–Ta–H": [83, 117]}, "centre's_charge_e": {"intrinsic": 2.01, "Bader": 3.01}, "dipole_moment_D": 0.17, "highest_filled_level_eV": -10.06, "orbital_gap_eV": 7.68, "zero_point_energy_kJ_per_mol": 43.2, "entropy_at_298_K_J_per_mol_K": 340, "strongest_harmonic_infrared_bands_[cm⁻¹,km/mol]": [[223, 20], [669, 298], [733, 31], [757, 193], [1976, 124]], "atoms_Å": "Ta 0.000 0.000 0.000; H -0.518 0.851 -1.426; F -0.108 1.696 0.771; F -1.320 -0.689 1.082; F 1.815 -0.125 0.281; F -0.030 -1.471 -1.148"}}, {"species": "TaF3", "name": "tantalum trifluoride", "formula": "F3Ta", "spin": "singlet", "spins_tried": ["singlet", "triplet"], "electronic_energies_of_other_low_spins_over_this_one_kJ_per_mol": {"triplet": {"ωB97M-V": 56.2, "PBE0-D3(BJ)": 36.5, "r²SCAN-D4": 34.1, "ωB97M(2)": 55.6}}, "starts_relaxed": {"by the learned potential": 34, "by DFT, until clearly higher": 10}, "in_PBE0-D3(BJ)": {"bonds_to_the_centre": [{"ligand": "F", "count": 3, "distances_Å": {"Ta–F": 1.828}, "bond_order": 0.94, "relaxed_force_constant_N_per_m": 520, "ligand's_intrinsic_charge_e": -0.43}], "angles_degrees": {"F–Ta–F": [120]}, "centre's_charge_e": {"intrinsic": 1.3, "Bader": 2.03}, "dipole_moment_D": 0.0, "highest_filled_level_eV": -5.94, "orbital_gap_eV": 3.76, "zero_point_energy_kJ_per_mol": 16.0, "entropy_at_298_K_J_per_mol_K": 306, "strongest_harmonic_infrared_bands_[cm⁻¹,km/mol]": [[167, 7], [729, 264]], "atoms_Å": "Ta 0.000 0.000 0.000; F 0.412 -1.777 0.110; F -1.654 0.521 -0.578; F 1.242 1.256 0.468"}}, {"species": "HF", "name": "hydrogen fluoride", "formula": "HF", "smiles": "F", "spin": "singlet"}], "run_times": ["search over shapes, conformers and spins, with the learned potential OrbMol-v2, 3 runs (2 to 6 atoms): 10 to 15 s each on 4 vCPUs (AMD EPYC).", "PBE0-D3(BJ) relaxations and vibrations, in the DFT code, 3 runs (2 to 6 atoms): 4 to 1,243 s each on 4 vCPUs (AMD EPYC).", "single points in four functionals, with PBE0's charges and bond orders, in the DFT code, 5 runs (2 to 6 atoms): 9 to 195 s each on 4 vCPUs (AMD EPYC).", "PBE0 single points without and with spin–orbit coupling, in the DFT code, 4 runs (2 to 6 atoms): 3 to 28 s each on 4 vCPUs (AMD EPYC).", "CCSD(T) in a triple-zeta basis, and MP2 in a quadruple-zeta one, in the DFT code, 3 runs (4 to 6 atoms): 23 to 67 s each on 8 vCPUs (AMD EPYC).", "CCSD(T) in a triple-zeta basis, and MP2 in a quadruple-zeta one, in the DFT code (2 atoms): 3 s on 4 vCPUs (AMD EPYC).", "search for the saddle point, with the learned potential OrbMol-v2 (6 atoms): 41 s on 4 vCPUs (AMD EPYC).", "PBE0-D3(BJ) saddle search and vibrations, in the DFT code (6 atoms): 282 s on 4 vCPUs (AMD EPYC)."]}